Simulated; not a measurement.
{"formula": "Gd3MnB7", "space_group": "Cmcm", "property": "magnetic moments under pressure", "method": {"name": "r²SCAN, from cells of slightly less and more volume with the shape and atoms relaxed, at 0 K", "program": "dft", "known_error": "In our tests of r²SCAN on three strongly magnetic metals, the net moment's fall with pressure was within 12% of the measured one in two of them, but three times too small in YFe₂, and in 29 crystals whose d ln m/d ln V was 1 or more, another meta-GGA found no magnetic order in half, and typically differed by a factor of two in the rest."}, "notes": ["The remaining notes are on the crystal's structure and ground state.", "r²SCAN can give a metal moments that are too large, or that the real one lacks, and can choose the wrong order."], "values": {"log_moment_slope_with_log_volume": 0.3, "hydrostatic_bulk_modulus_GPa": 153}, "structure": {"cell": {"a": 3.424, "b": 16.007, "c": 9.43}, "sites": [["Gd", "4c", 0, 0.244, 0.25], ["Gd", "8f", 0, 0.1049, 0.5621], ["Mn", "4c", 0, 0.0554, 0.25], ["B", "4c", 0, 0.4633, 0.25], ["B", "8f", 0, 0.2733, 0.5301], ["B", "8f", 0, 0.3689, 0.6527], ["B", "8f", 0, 0.4769, 0.5989]], "relaxed_in": "r²SCAN", "starting_structure": "a calculated one from the Materials Project"}, "ground_state": {"method": "r²SCAN", "program": "dft", "energy_above_hull_meV_per_atom": 13, "magnetic_order": "ferrimagnetic"}, "notes_on_the_results": {"notes": ["With 2% less and more volume (steps of 0.02 in ln V), and the shape and atoms relaxed, in the same magnetic order, the pressure changes by +3.20 and −2.93 GPa, which is a bulk modulus of 153 GPa. Each 1% of volume changes a by 0.33%, b by 0.35% and c by 0.32%.", "The integral of the spin density's size, which is 2.26 μB per atom, changes by −0.59% when squeezed and by +0.61% when stretched, so d ln m/d ln V is 0.30. The net moment changes by +0.040 and −0.046 μB per formula unit."]}, "run_times": {"this_property": ["r²SCAN relaxation in a fixed cell, 6 runs (22 atoms, 360 k-points, spin-polarised): from 40 s (4 steps) to 1.7 min (5 steps) on 16 vCPUs (AMD EPYC), summing to 7.4 min."]}}